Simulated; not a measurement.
{"formula": "C8H12CaN2O8", "space_group": "P2_1/c", "property": "band gap", "method": {"name": "HSE06, without phonons or spin–orbit coupling, but for the values that name the coupling", "program": "dft"}, "notes": ["HSE06's band edges were sought on its k-mesh, at points where the ground state's bands lie at or near their edges, and where its own levels pointed to a narrower gap. So a place that symmetry doesn't fix is usually taken from those bands, and is only rough.", "Coordinates of k are in the reciprocal axes of the conventional cell."], "values": {"band_gap_eV": 5.81, "gap_type": "indirect", "valence_top_at": "Γ", "conduction_bottom_at": "zone-boundary point k = (0, 0.5, 0)", "least_direct_gap_eV": 6.07, "least_direct_gap_at": "near k = (0.17, 0.25, 0)", "band_gap_with_spin_orbit_eV": 5.81}, "structure": {"cell": {"a": 7.469, "b": 5.566, "c": 14.359, "beta": 115.19}, "sites": [["Ca", "2a", 0, 0, 0], ["C", "4e", 0.2065, 0.0274, 0.2935], ["C", "4e", 0.2587, 0.2267, 0.2356], ["C", "4e", 0.3472, 0.1775, 0.4662], ["C", "4e", 0.4885, 0.6855, 0.9278], ["O", "4e", 0.1355, 0.2538, 0.142], ["O", "4e", 0.2259, 0.7021, 0.09], ["O", "4e", 0.2175, 0.1631, 0.9408], ["O", "4e", 0.4102, 0.15, 0.7797], ["N", "4e", 0.3475, 0.0104, 0.4004], ["H", "4e", 0.0584, 0.0611, 0.2878], ["H", "4e", 0.2039, 0.6435, 0.7556], ["H", "4e", 0.1952, 0.5443, 0.1104], ["H", "4e", 0.3636, 0.74, 0.1377], ["H", "4e", 0.4102, 0.6443, 0.4214], ["H", "4e", 0.447, 0.1943, 0.6276]], "relaxed_in": "r²SCAN+rVV10", "starting_structure": "a measured one from the Crystallography Open Database"}, "ground_state": {"method": "r²SCAN+rVV10", "program": "dft", "energy_above_hull_meV_per_atom": 129, "band_gap_eV": 4.67, "magnetic_order": "none"}, "notes_on_the_results": {"notes": ["Spin–orbit coupling doesn't change the gap in r²SCAN on this structure, and so is taken not to change HSE06's."], "on_the_method": {"known_error": "In our tests on crystals other than halides to which it gave 4 to 6 eV, HSE06 missed 14 measured band gaps by 0.4 eV on average, nearly always too narrow, and 28 edges of absorption by as much, either way."}}, "run_times": {"this_property": ["HSE06 single point with band energies (62 atoms, 12 k-points, bands at 8 k-points): 68 s on 16 vCPUs (AMD EPYC).", "r²SCAN single point, 2 runs (62 atoms): 10 s (18 k-points) and 23 s (80 k-points) on 16 vCPUs (AMD EPYC).", "r²SCAN single point with band energies, 2 runs (62 atoms, 18 k-points): 24 s (bands at 43 k-points) and 26 s (bands at 71 k-points) on 16 vCPUs (AMD EPYC).", "r²SCAN+SOC single point with band energies (62 atoms, 18 k-points, with a search for the band edges over many further k-points): 37 s on 16 vCPUs (AMD EPYC).", "Together these used 50 vCPU-minutes.", "Of these, the runs added for a study of the band edges with spin–orbit coupling (methods run: r²SCAN, r²SCAN+SOC) used 32 vCPU-minutes.", "A calculation may also rest on runs that weren't added for it."]}}